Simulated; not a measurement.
{"formula": "HoMoO4Br", "space_group": "P-1", "property": "infrared spectrum", "method": {"name": "r²SCAN, from the harmonic vibrations at Γ and the Born charges", "program": "our DFT code", "known_error": "In our tests of r²SCAN on 200 measured infrared and Raman lines of 41 crystals, half of the frequencies were within 1.6% and nine in ten within 7%, soft ones worst, but no intensity was compared with a measurement; none of those tests used our PAW files with 4f in the core."}, "notes": ["By symmetry, the optical modes are 42Ag, seen in Raman spectra alone; and 39Au, seen in infrared spectra alone.", "Only a few kinds of bond are examined in naming a mode's motion, so it may also stretch others.", "The lines are at their harmonic, transverse frequencies. Stability away from Γ wasn't calculated. Intensities are areas, averaged over directions and for a mole of the formula as it's written. A relative one has the largest as 100, and is null where symmetry forbids the line. Only the main shares of the kinetic energy are given.", "The remaining notes are on the crystal's structure and ground state.", "Ho is calculated as trivalent, with its 4f electrons held in the core, so their moment and levels are left out. Its PAW file is pslibrary's, regenerated with an added f projector that was set by agreement with VASP.", "The gap in r²SCAN is usually too narrow, but the 4f levels that are left out, above all Pr's and Tb's, can really lie inside a wide gap, and make the real one narrower still."], "caution": "Some of these results are doubtful; see the notes after them.", "structure": {"cell": {"a": 6.91, "b": 7.196, "c": 10.786, "alpha": 102.96, "beta": 107.88, "gamma": 94.94}, "sites": [["Ho", "2i", 0.1207, 0.337, 0.2339], ["Ho", "2i", 0.1641, 0.1033, 0.7317], ["Mo", "2i", 0.2258, 0.8166, 0.1335], ["Mo", "2i", 0.2714, 0.5864, 0.6264], ["O", "2i", 0.0913, 0.0103, 0.183], ["O", "2i", 0.1439, 0.6321, 0.1988], ["O", "2i", 0.1562, 0.7801, 0.7024], ["O", "2i", 0.1566, 0.7356, 0.9581], ["O", "2i", 0.1669, 0.5045, 0.449], ["O", "2i", 0.2276, 0.3966, 0.6972], ["O", "2i", 0.4632, 0.3458, 0.3318], ["O", "2i", 0.5068, 0.112, 0.7956], ["Br", "2i", 0.2371, -0.0046, 0.4784], ["Br", "2i", 0.3141, 0.2817, 0.0178]], "relaxed_in": "r²SCAN", "starting_structure": "a calculated one from the Materials Project"}, "values": {"infrared_active_lines": 39, "strongest_line_cm-1": 731, "its_intensity_km_per_mol": 1420, "total_intensity_km_per_mol": 5604, "highest_polar_longitudinal_frequency_cm-1": 981, "lines": [{"frequency_cm-1": 33, "symmetry": "Au", "relative_intensity": 0, "raman_active": false, "kinetic_energy": "Br 68%, Ho 15%"}, {"frequency_cm-1": 43, "symmetry": "Ag", "relative_intensity": null, "raman_active": true, "kinetic_energy": "Br 72%, Ho 18%"}, {"frequency_cm-1": 47, "symmetry": "Ag", "relative_intensity": null, "raman_active": true, "kinetic_energy": "Ho 45%, Mo 21%, Br 20%"}, {"frequency_cm-1": 54, "symmetry": "Ag", "relative_intensity": null, "raman_active": true, "kinetic_energy": "Br 40%, Ho 36%"}, {"frequency_cm-1": 59, "symmetry": "Au", "relative_intensity": 0, "raman_active": false, "kinetic_energy": "Br 57%, Ho 19%"}, {"frequency_cm-1": 60, "symmetry": "Ag", "relative_intensity": null, "raman_active": true, "kinetic_energy": "Br 69%, Ho 16%"}, {"frequency_cm-1": 67, "symmetry": "Ag", "relative_intensity": null, "raman_active": true, "kinetic_energy": "Ho 57%, Mo 21%"}, {"frequency_cm-1": 72, "symmetry": "Au", "relative_intensity": 0, "raman_active": false, "kinetic_energy": "Br 60%, Ho 31%"}, {"frequency_cm-1": 80, "symmetry": "Ag", "relative_intensity": null, "raman_active": true, "kinetic_energy": "Ho 47%, Br 38%"}, {"frequency_cm-1": 82, "symmetry": "Au", "relative_intensity": 0, "raman_active": false, "kinetic_energy": "Ho 37%, Br 36%, Mo 16%"}, {"frequency_cm-1": 88, "symmetry": "Au", "relative_intensity": 0, "raman_active": false, "kinetic_energy": "Br 38%, Ho 31%, Mo 21%"}, {"frequency_cm-1": 95, "symmetry": "Ag", "relative_intensity": null, "raman_active": true, "kinetic_energy": "Ho 51%, Br 21%, Mo 16%"}, {"frequency_cm-1": 103, "symmetry": "Au", "relative_intensity": 0, "raman_active": false, "kinetic_energy": "Br 30%, O 30%, Ho 21%"}, {"frequency_cm-1": 104, "symmetry": "Ag", "relative_intensity": null, "raman_active": true, "kinetic_energy": "Ho 30%, Mo 28%, O 27%"}, {"frequency_cm-1": 106, "symmetry": "Au", "relative_intensity": 1, "raman_active": false, "kinetic_energy": "Ho 34%, O 28%, Br 22%"}, {"frequency_cm-1": 112, "symmetry": "Au", "relative_intensity": 0, "raman_active": false, "kinetic_energy": "Br 34%, O 31%, Ho 21%"}, {"frequency_cm-1": 113, "symmetry": "Ag", "relative_intensity": null, "raman_active": true, "kinetic_energy": "O 36%, Mo 24%, Br 24%"}, {"frequency_cm-1": 114, "symmetry": "Ag", "relative_intensity": null, "raman_active": true, "kinetic_energy": "Br 37%, O 33%, Mo 20%"}, {"frequency_cm-1": 119, "symmetry": "Ag", "relative_intensity": null, "raman_active": true, "kinetic_energy": "O 40%, Br 32%, Mo 17%"}, {"frequency_cm-1": 125, "symmetry": "Au", "relative_intensity": 5, "raman_active": false, "kinetic_energy": "O 32%, Ho 28%, Br 25%"}, {"frequency_cm-1": 128, "symmetry": "Ag", "relative_intensity": null, "raman_active": true, "kinetic_energy": "Ho 34%, O 33%, Mo 23%"}, {"frequency_cm-1": 129, "symmetry": "Ag", "relative_intensity": null, "raman_active": true, "kinetic_energy": "O 34%, Br 33%, Ho 20%"}, {"frequency_cm-1": 132, "symmetry": "Au", "relative_intensity": 1, "raman_active": false, "kinetic_energy": "O 30%, Br 28%, Mo 23%"}, {"frequency_cm-1": 136, "symmetry": "Au", "relative_intensity": 10, "raman_active": false, "kinetic_energy": "Ho 42%, Br 29%, O 19%"}, {"frequency_cm-1": 142, "symmetry": "Au", "relative_intensity": 4, "raman_active": false, "kinetic_energy": "Br 46%, O 25%, Ho 20%"}, {"frequency_cm-1": 144, "symmetry": "Ag", "relative_intensity": null, "raman_active": true, "kinetic_energy": "Ho 35%, Br 34%, O 27%"}, {"frequency_cm-1": 146, "symmetry": "Ag", "relative_intensity": null, "raman_active": true, "kinetic_energy": "Br 32%, O 27%, Mo 23%"}, {"frequency_cm-1": 150, "symmetry": "Ag", "relative_intensity": null, "raman_active": true, "kinetic_energy": "O 47%, Mo 21%, Br 18%"}, {"frequency_cm-1": 159, "symmetry": "Au", "relative_intensity": 0, "raman_active": false, "kinetic_energy": "Br 37%, Mo 30%, O 22%"}, {"frequency_cm-1": 164, "symmetry": "Ag", "relative_intensity": null, "raman_active": true, "kinetic_energy": "Br 61%, Ho 18%"}, {"frequency_cm-1": 172, "symmetry": "Ag", "relative_intensity": null, "raman_active": true, "kinetic_energy": "Ho 32%, O 30%, Mo 26%"}, {"frequency_cm-1": 172, "symmetry": "Au", "relative_intensity": 5, "raman_active": false, "kinetic_energy": "O 54%, Ho 28%, Mo 16%"}, {"frequency_cm-1": 176, "symmetry": "Au", "relative_intensity": 8, "raman_active": false, "kinetic_energy": "Ho 37%, Mo 32%, O 25%"}, {"frequency_cm-1": 181, "symmetry": "Au", "relative_intensity": 0, "raman_active": false, "kinetic_energy": "O 47%, Ho 28%, Mo 19%"}, {"frequency_cm-1": 187, "symmetry": "Ag", "relative_intensity": null, "raman_active": true, "kinetic_energy": "O 42%, Mo 29%, Ho 24%"}, {"frequency_cm-1": 195, "symmetry": "Ag", "relative_intensity": null, "raman_active": true, "kinetic_energy": "O 64%, Mo 19%, Ho 15%"}, {"frequency_cm-1": 196, "symmetry": "Au", "relative_intensity": 5, "raman_active": false, "kinetic_energy": "O 63%, Mo 20%"}, {"frequency_cm-1": 214, "symmetry": "Au", "relative_intensity": 0, "raman_active": false, "kinetic_energy": "O 87%", "motion": "turns MoO₄ groups"}, {"frequency_cm-1": 223, "symmetry": "Ag", "relative_intensity": null, "raman_active": true, "kinetic_energy": "O 73%", "motion": "turns MoO₄ groups"}, {"frequency_cm-1": 225, "symmetry": "Ag", "relative_intensity": null, "raman_active": true, "kinetic_energy": "O 75%", "motion": "turns MoO₄ groups"}, {"frequency_cm-1": 230, "symmetry": "Au", "relative_intensity": 4, "raman_active": false, "kinetic_energy": "O 73%", "motion": "turns MoO₄ groups"}, {"frequency_cm-1": 233, "symmetry": "Ag", "relative_intensity": null, "raman_active": true, "kinetic_energy": "O 71%, Mo 22%", "motion": "turns MoO₄ groups"}, {"frequency_cm-1": 234, "symmetry": "Au", "relative_intensity": 1, "raman_active": false, "kinetic_energy": "O 90%", "motion": "turns MoO₄ groups"}, {"frequency_cm-1": 241, "symmetry": "Ag", "relative_intensity": null, "raman_active": true, "kinetic_energy": "O 63%, Mo 19%, Ho 18%", "motion": "stretches Ho–O"}, {"frequency_cm-1": 247, "symmetry": "Au", "relative_intensity": 1, "raman_active": false, "kinetic_energy": "O 68%, Ho 16%", "motion": "turns MoO₄ groups"}, {"frequency_cm-1": 278, "symmetry": "Au", "relative_intensity": 1, "raman_active": false, "kinetic_energy": "O 83%, Mo 16%", "motion": "bends MoO₄ groups"}, {"frequency_cm-1": 281, "symmetry": "Ag", "relative_intensity": null, "raman_active": true, "kinetic_energy": "O 94%", "motion": "bends MoO₄ groups"}, {"frequency_cm-1": 292, "symmetry": "Ag", "relative_intensity": null, "raman_active": true, "kinetic_energy": "O 90%", "motion": "bends MoO₄ groups"}, {"frequency_cm-1": 293, "symmetry": "Au", "relative_intensity": 0, "raman_active": false, "kinetic_energy": "O 90%", "motion": "bends MoO₄ groups"}, {"frequency_cm-1": 298, "symmetry": "Au", "relative_intensity": 1, "raman_active": false, "kinetic_energy": "O 89%", "motion": "bends MoO₄ groups"}, {"frequency_cm-1": 318, "symmetry": "Ag", "relative_intensity": null, "raman_active": true, "kinetic_energy": "O 93%", "motion": "bends MoO₄ groups"}, {"frequency_cm-1": 319, "symmetry": "Au", "relative_intensity": 0, "raman_active": false, "kinetic_energy": "O 89%", "motion": "bends MoO₄ groups"}, {"frequency_cm-1": 322, "symmetry": "Ag", "relative_intensity": null, "raman_active": true, "kinetic_energy": "O 95%", "motion": "bends MoO₄ groups"}, {"frequency_cm-1": 324, "symmetry": "Au", "relative_intensity": 4, "raman_active": false, "kinetic_energy": "O 89%", "motion": "bends MoO₄ groups"}, {"frequency_cm-1": 334, "symmetry": "Ag", "relative_intensity": null, "raman_active": true, "kinetic_energy": "O 90%", "motion": "bends MoO₄ groups"}, {"frequency_cm-1": 335, "symmetry": "Au", "relative_intensity": 1, "raman_active": false, "kinetic_energy": "O 98%", "motion": "bends MoO₄ groups"}, {"frequency_cm-1": 338, "symmetry": "Ag", "relative_intensity": null, "raman_active": true, "kinetic_energy": "O 90%", "motion": "bends MoO₄ groups"}, {"frequency_cm-1": 341, "symmetry": "Au", "relative_intensity": 0, "raman_active": false, "kinetic_energy": "O 88%", "motion": "bends MoO₄ groups"}, {"frequency_cm-1": 351, "symmetry": "Ag", "relative_intensity": null, "raman_active": true, "kinetic_energy": "O 93%", "motion": "bends MoO₄ groups"}, {"frequency_cm-1": 355, "symmetry": "Au", "relative_intensity": 3, "raman_active": false, "kinetic_energy": "O 89%", "motion": "bends MoO₄ groups"}, {"frequency_cm-1": 375, "symmetry": "Ag", "relative_intensity": null, "raman_active": true, "kinetic_energy": "O 96%", "motion": "bends MoO₄ groups"}, {"frequency_cm-1": 394, "symmetry": "Ag", "relative_intensity": null, "raman_active": true, "kinetic_energy": "O 90%", "motion": "bends MoO₄ groups"}, {"frequency_cm-1": 399, "symmetry": "Au", "relative_intensity": 0, "raman_active": false, "kinetic_energy": "O 94%", "motion": "bends MoO₄ groups"}, {"frequency_cm-1": 417, "symmetry": "Au", "relative_intensity": 15, "raman_active": false, "kinetic_energy": "O 86%", "motion": "bends MoO₄ groups"}, {"frequency_cm-1": 425, "symmetry": "Ag", "relative_intensity": null, "raman_active": true, "kinetic_energy": "O 86%", "motion": "bends MoO₄ groups"}, {"frequency_cm-1": 731, "symmetry": "Au", "relative_intensity": 100, "raman_active": false, "kinetic_energy": "O 79%, Mo 21%", "motion": "stretches Mo–O antisymmetrically"}, {"frequency_cm-1": 736, "symmetry": "Ag", "relative_intensity": null, "raman_active": true, "kinetic_energy": "O 80%, Mo 20%", "motion": "stretches Mo–O antisymmetrically"}, {"frequency_cm-1": 780, "symmetry": "Ag", "relative_intensity": null, "raman_active": true, "kinetic_energy": "O 82%, Mo 18%", "motion": "stretches Mo–O antisymmetrically"}, {"frequency_cm-1": 785, "symmetry": "Au", "relative_intensity": 9, "raman_active": false, "kinetic_energy": "O 82%, Mo 18%", "motion": "stretches Mo–O antisymmetrically"}, {"frequency_cm-1": 827, "symmetry": "Ag", "relative_intensity": null, "raman_active": true, "kinetic_energy": "O 80%, Mo 20%", "motion": "stretches Mo–O antisymmetrically"}, {"frequency_cm-1": 841, "symmetry": "Au", "relative_intensity": 89, "raman_active": false, "kinetic_energy": "O 81%, Mo 19%", "motion": "stretches Mo–O antisymmetrically"}, {"frequency_cm-1": 848, "symmetry": "Ag", "relative_intensity": null, "raman_active": true, "kinetic_energy": "O 80%, Mo 20%", "motion": "stretches Mo–O antisymmetrically"}, {"frequency_cm-1": 855, "symmetry": "Au", "relative_intensity": 6, "raman_active": false, "kinetic_energy": "O 80%, Mo 20%", "motion": "stretches Mo–O antisymmetrically"}, {"frequency_cm-1": 859, "symmetry": "Ag", "relative_intensity": null, "raman_active": true, "kinetic_energy": "O 80%, Mo 20%", "motion": "stretches Mo–O antisymmetrically"}, {"frequency_cm-1": 876, "symmetry": "Au", "relative_intensity": 96, "raman_active": false, "kinetic_energy": "O 82%, Mo 18%", "motion": "stretches Mo–O antisymmetrically"}, {"frequency_cm-1": 895, "symmetry": "Ag", "relative_intensity": null, "raman_active": true, "kinetic_energy": "O 82%, Mo 17%", "motion": "stretches Mo–O antisymmetrically"}, {"frequency_cm-1": 941, "symmetry": "Au", "relative_intensity": 4, "raman_active": false, "kinetic_energy": "O 84%, Mo 16%", "motion": "stretches Mo–O antisymmetrically"}, {"frequency_cm-1": 956, "symmetry": "Ag", "relative_intensity": null, "raman_active": true, "kinetic_energy": "O 98%", "motion": "stretches Mo–O symmetrically"}, {"frequency_cm-1": 956, "symmetry": "Au", "relative_intensity": 8, "raman_active": false, "kinetic_energy": "O 99%", "motion": "stretches Mo–O symmetrically"}, {"frequency_cm-1": 956, "symmetry": "Au", "relative_intensity": 4, "raman_active": false, "kinetic_energy": "O 98%", "motion": "stretches Mo–O symmetrically"}, {"frequency_cm-1": 965, "symmetry": "Ag", "relative_intensity": null, "raman_active": true, "kinetic_energy": "O 99%", "motion": "stretches Mo–O symmetrically"}]}, "ground_state": {"method": "r²SCAN", "program": "our DFT code", "energy_above_hull_meV_per_atom": 0, "magnetic_order_without_4f_moments": "none"}, "notes_on_the_results": {"notes": ["The second strongest line, at 876 cm⁻¹, is 96% as strong as the strongest, so a small error could make them change places.", "The Born charges, as means over directions and each element's atoms, are 4.65 for Ho, 4.57 for Mo, −2.01 for O and −1.17 for Br. A line's dipole needn't follow from the mean Born charges, since their principal values run from −4.42 to −0.71 for O and from −1.86 to −0.72 for Br.", "The remaining notes are on the crystal's structure and ground state.", "Learned potentials relaxed some other structures of this formula and put them higher, and DFT didn't calculate them, so one may still be lower."]}, "run_times": {"this_property": ["Our DFT code, r²SCAN DFPT Γ-point phonons, permittivity and Born charges with their ground state (28 atoms, 40 k-points, 96-point k-mesh for the field's response in a reduced basis): 73 min on 16 vCPUs (Intel Xeon)."]}}